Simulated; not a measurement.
{"formula": "Ba4Hf3TiO12", "space_group": "Amm2", "property": "refractive index and optical absorption", "method": {"name": "r²SCAN by independent particles, moved to HSE06's gap, without excitons, local fields, phonons or spin–orbit coupling", "program": "dft", "known_error": "In our tests on 54 crystals with direct gaps over 1.2 eV, it missed the refractive index measured below the gap by 3% on average, while Abbe numbers were about a quarter too high, and absorption near the edge was often only half the measured."}, "notes": ["The onsets share the error of HSE06's gap. In our tests on 35 oxides of early transition metals to which it gave over 4 eV, HSE06's gap was always wider than the measured one, mostly an edge of absorption, by 1.0 eV on average.", "The remaining notes are on the crystal's structure and ground state.", "In a wide-gap oxide of Ti, V, Nb, Ta, Mo or W, the gap in r²SCAN is typically 0 to 15% below the measured edge of absorption, by our tests."], "structure": {"cell": {"a": 16.438, "b": 5.881, "c": 5.898}, "sites": [["Ba", "4c", 0.1272, 0, 0], ["Ba", "4c", 0.3808, 0, 0.0103], ["Hf", "2a", 0, 0, 0.4995], ["Hf", "4c", 0.2543, 0, 0.501], ["Ti", "2b", 0.5, 0, 0.5349], ["O", "4c", 0.1273, 0, 0.4989], ["O", "4c", 0.3822, 0, 0.4903], ["O", "4d", 0, 0.2501, 0.2495], ["O", "4e", 0.5, 0.2382, 0.7372], ["O", "8f", 0.2539, 0.2497, 0.7497]], "relaxed_in": "r²SCAN", "starting_structure": "a guess, made by putting other elements into another crystal's structure, and relaxing or resizing it with learned potentials"}, "values": {"refractive_index_at_long_wavelengths": 2.04, "electronic_permittivity": 4.16, "refractive_index_at_589_nm": 2.08, "refractive_index_at_589_nm_by_polarisation": {"along a": 2.09, "along b": 2.09, "along c": 2.06}, "birefringence_at_long_wavelengths": 0.021, "birefringence_at_589_nm": 0.024, "abbe_number": 37, "onset_of_direct_absorption_at_1_per_μm_eV": 4.99, "onset_above_band_gap_eV": 0.48, "onset_of_direct_absorption_at_10_per_μm_eV": 5.4, "direct_absorption_at_589_nm_per_μm": 0, "efficiency_of_an_ideal_solar_cell_0.5_μm_thick_by_direct_absorption_percent": 0.0}, "ground_state": {"method": "r²SCAN", "program": "dft", "energy_above_hull_meV_per_atom": 2, "magnetic_order": "none"}, "notes_on_the_results": {"notes": ["Every transition is moved up by 1.17 eV, which makes the least direct gap 4.75 eV, as in HSE06. The band gap in HSE06 is 4.51 eV, and without phonons nothing is absorbed between the two.", "The transition across r²SCAN's least direct gap, at Γ, is forbidden or nearly so: its Kane energy 2|p|²/m is under 0.01 eV. The first transition at that point whose mean Kane energy is 1 eV or more lies 0.84 eV higher.", "Some polarisation reaches 1 per μm at 4.96 eV, and at 5.06 eV all of them do, a spread of 0.09 eV. By axis, it is first reached at 4.96 eV along a, 4.99 eV along b and 5.06 eV along c.", "Up to 12 eV, the mean ε₂, smoothed, has peaks of 2.9 at 6.1 eV, 6.5 at 8.5 eV and 4.4 at 9.9 eV."]}, "run_times": {"this_property": ["HSE06 single point with band energies (20 atoms, 32 k-points, bands at 4 k-points): 85 s on 16 vCPUs (AMD EPYC).", "r²SCAN single point with independent-particle optics, 2 runs (20 atoms, 64 k-points): 62 s (1 k-point for the optics, 75 empty bands) and 28 min (101 empty bands) on 4 vCPUs (AMD EPYC).", "Together these used 2.3 vCPU-hours."]}}